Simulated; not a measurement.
{"formula": "Mn3O4", "space_group": "I4_1/amd", "property": "a first look at the mean thermal expansion and, from orthorhombic up, each axis's", "method": {"name": "quasi-harmonic phonons in a learned potential, starting from the crystal as relaxed in r²SCAN+U (U = 1.7 eV on Mn)", "program": "the learned potential PET-OMat", "settings": {"potential": "PET-OMat"}, "run_in": "PET-OMat", "by_quantity": ["bulk modulus: PET-OMat, Reuss's bound at 300 K, on a structure that the potential relaxed and DFT didn't", "Grüneisen parameter: PET-OMat, quasi-harmonic to first order, on a structure that the potential relaxed and DFT didn't, at 300 K", "heat capacity: PET-OMat, quasi-harmonic to first order, at constant pressure, on a structure that the potential relaxed and DFT didn't, at 300 K", "linear thermal expansion: PET-OMat, quasi-harmonic to first order, on a structure that the potential relaxed and DFT didn't, at 300 K; a mean over directions", "mean linear thermal expansion: PET-OMat, quasi-harmonic to first order, on a structure that the potential relaxed and DFT didn't; a mean over directions"], "in_general": "The potential, not DFT, relaxes the crystal, whose phonons are calculated with it pulled and pushed. Grüneisen's relation gives the expansion, at the volume of 0 K. A potential's phonons can change erratically with strain. Which axis expands most is often wrong. The potential gives the forces and stresses. Our own scripts relax the crystal and take its compliance and force constants by finite differences, phonopy interpolates those, and the scripts sum over the modes.", "caveats": ["This first-order formula was chosen here over the full quasi-harmonic one because it matched measured expansions better, and this crystal may have been among those compared."]}, "caution": "Some of these results are doubtful; see the notes after them.", "structure": {"origin_choice": 2, "cell": {"a": 5.78, "c": 9.48}, "sites": [["Mn", "4a", 0, 0.75, 0.125], ["Mn", "8d", 0, 0, 0.5], ["O", "16h", 0, 0.0277, 0.258]], "relaxed_in": "r²SCAN+U (U = 1.7 eV on Mn)", "starting_structure": "a measured one from the Crystallography Open Database"}, "values": {"mean_linear_thermal_expansion_at_300_K_by_a_learned_potential_in_10⁻⁶/K": 6.2, "mean_linear_thermal_expansion_from_300_to_1000_K_by_a_learned_potential_in_10⁻⁶/K": 7.3, "mean_Grüneisen_parameter_at_300_K_by_a_learned_potential": 0.81, "thermal_pressure_coefficient_at_300_K_by_a_learned_potential_in_MPa/K": 2.22, "Reuss_bulk_modulus_at_300_K_by_a_learned_potential_in_GPa": "116.4 (and 123.1 at 0 K without vibrations)", "heat_capacity_at_constant_pressure_at_300_K_by_a_learned_potential_in_J/(K·mol_of_atoms)": 19.9, "thermal_expansion_along_a_at_300_K_by_a_learned_potential_in_10⁻⁶/K": 6.1, "thermal_expansion_along_b_at_300_K_by_a_learned_potential_in_10⁻⁶/K": 6.1, "thermal_expansion_along_c_at_300_K_by_a_learned_potential_in_10⁻⁶/K": 6.5}, "notes_on_the_results": {"notes": ["Thermal expansion, quasi-harmonic to first order, in the learned potential PET-OMat, which learned PBE. The potential itself relaxed the crystal, to 11.96 Å³ per atom, and every value here is for that structure, which DFT didn't relax. The phonons are on a dense mesh, with the crystal pulled and pushed a little. The axes are those of its cell in I4_1/amd, with a = 5.90 and c = 9.62 Å. The values along them are very unsure: the length of our pulls alone can part two equivalent directions by 10 × 10⁻⁶/K, as it did when hcp Zr was treated as orthorhombic. It leaves out electrons, spins, defects, melting and other changes of phase, and any anharmonicity beyond the modes' shift with strain. PET-OMat learned the oxides and fluorides of Mn with a Hubbard U. PET-OMat takes no spins as input, and learned mostly from parallel ones.", "At 300 K the mean linear coefficient is 6.2 × 10⁻⁶/K: 6.1 across c and 6.5 along c. The mean coefficient is 2.1 at 100 K, 4.9 at 200 K, 6.8 at 400 K, 7.2 at 500 K, 7.5 at 700 K, 7.7 at 1000 K and 7.7 at 1300 K, and averages 7.3 from 300 to 1000 K. The modes and the stiffness are kept as at 0 K, so a real crystal's coefficient usually rises further when hot.", "At 300 K the coefficient is the mean Grüneisen parameter, 0.81, times the heat capacity, 2.74 J/(K cm³), over three times the bulk modulus, 118.9 GPa by Reuss's bound, all at the volume that zero-point motion gives at 0 K. The first two multiply to the thermal pressure coefficient, by which the pressure rises at fixed volume: 2.22 MPa/K.", "The lowest third of the modes, at 158 cm⁻¹ on average and with 81% of their kinetic energy on Mn, have a Grüneisen parameter of 0.71, and add 2.2 × 10⁻⁶/K to the mean coefficient. For the middle third (319 cm⁻¹, 68% on O) those are 0.96 and 2.5, and for the highest (518 cm⁻¹, 84% on O) 0.76 and 1.5.", "If the cell were held, the thermal pressure would grow by 2.42 across c and 2.03 along c, in MPa/K. The compliances that turn that into strain, at the volume of 0 K, are S₁₁ + S₁₂ = 5.28, S₁₃ = −3.30 and S₃₃ = 11.0 per TPa.", "Zero-point motion changes the static crystal's volume by +0.57%, and warming to 300 K by a further +0.30%. That takes the bulk modulus from the static crystal's 123.1 GPa to 116.4. The heat capacity at 300 K is 19.8 J/(K·mol of atoms) at constant volume, and 19.9 at constant pressure."], "on_the_method": {"caveats": ["The phonons are on a dense mesh, with the crystal pulled and pushed a little. The axes are those of its cell in I4_1/amd, with a = 5.90 and c = 9.62 Å. The values along them are very unsure: the length of our pulls alone can part two equivalent directions by 10 × 10⁻⁶/K, as it did when hcp Zr was treated as orthorhombic. It leaves out electrons, spins, defects, melting and other changes of phase, and any anharmonicity beyond the modes' shift with strain."]}}, "run_times": {"this_calculation": ["The learned potential PET-OMat, relaxation (14 atoms): 16 s on 4 vCPUs (AMD EPYC).", "The learned potential PET-OMat, relaxation, and quasi-harmonic phonons in supercells (14-atom unit cell): 2.0 min on 4 vCPUs (AMD EPYC).", "Together these used 9.2 vCPU-minutes."]}}